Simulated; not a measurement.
{"formula": "CmHBr2", "space_group": "P6_3/mmc", "property": "relaxed structure and formation energy", "method": {"name": "r²SCAN+rVV10", "program": "dft", "known_error": "On compounds of Pa to Cm in our tests, with or without rVV10, it missed over 50 measured formation enthalpies by 0.07 to 0.08 eV per atom and 147 volumes by 2.2% on average."}, "notes": ["DFT took every step of the relaxation. No distortion of lower symmetry was looked for, except any that an order of spins or orbitals brings, so the crystal may be unstable against one.", "The values with spin–orbit coupling rest on a further run, with no atom moved and the spins started along c. All the others leave it out. With Pa to Cm we haven't tested the coupling's effect on the formation energy against measurement, and it can differ much between functionals and between programs.", "The hull is built from a list of measured and predicted phases of these elements, in the same method. Most of those were relaxed by a learned potential and then loosely by DFT, which in a few left the potential's cell as it was.", "In our tests the cohesive energies of Th to Cm missed by up to 1 eV per atom.", "The density takes Cm's mass number as 247.", "The formation energy leaves out zero-point energy, which matters with so much hydrogen.", "Nearly all the compounds of Cm from which the hull is built are copies of like elements' compounds, so a missing competing phase is likelier than usual.", "Curium has no stable isotope, so this crystal is radioactive.", "Its gap is called direct or indirect in the zone of the magnetic cell, which is twice as large as the crystal's primitive cell and folds its bands.", "The gap of a halide in r²SCAN+rVV10 is typically 25 to 35% too narrow, by our tests.", "With spin–orbit coupling a gap in r²SCAN+rVV10 is usually too narrow, so it needn't be nearer the real one than the gap without.", "r²SCAN+rVV10 can choose the wrong magnetic order, or give one to a crystal that really has none."], "structure": {"cell": {"a": 3.907, "c": 14.011}, "sites": [["Cm", "2b", 0, 0, 0.25], ["H", "2c", "1/3", "2/3", 0.25], ["Br", "4f", "1/3", "2/3", 0.6116]], "relaxed_in": "r²SCAN+rVV10", "before_relaxation": {"source": "a calculated one, made by putting other elements into a structure from the Materials Project or the Crystallography Open Database, with its cell estimated from like compounds, by learned potentials and a fit to DFT's volumes", "space_group": "P6_3/mmc", "cell": {"a": 3.964, "c": 14.617}, "sites": [["Cm", "2b", 0, 0, 0.25], ["H", "2c", "1/3", "2/3", 0.25], ["Br", "4f", "1/3", "2/3", 0.6181]]}}, "values": {"formation_energy_eV_per_atom": -1.664, "energy_above_hull_meV_per_atom": 0, "cohesive_energy_eV_per_atom": 4.02, "band_gap_eV": 3.1, "gap_is_direct": false, "least_direct_gap_eV": 3.26, "density_g_per_cm3": 7.31, "volume_Å3_per_atom": 23.15, "magnetic_order": "antiferromagnetic", "kind_of_order_is_decided_in_this_method": true, "net_moment_μB_per_formula_unit": 0.0, "formation_energy_with_spin_orbit_eV_per_atom": -1.645, "band_gap_with_spin_orbit_eV": 2.73, "dimensions_of_bonding": 2, "is_polar": false, "nearest_neighbours_Å": {"Cm–H": 2.26, "Cm–Br": 2.98}, "neighbours": {"Cm": "3 H at 2.26 Å and 6 Br at 2.98 Å", "H": "3 Cm at 2.26 Å", "Br": "3 Cm at 2.98 Å"}, "shortest_distances_of_other_pairs_Å": {"Cm–Cm": 3.91}, "lowest_mixture_of_other_formulas": [{"formula": "CmBr3", "space_group": "Cmcm", "share_of_atoms": 0.5, "formation_energy_eV_per_atom": -2.057, "structure_is_by_analogy": true}, {"formula": "CmH2Br", "space_group": "R-3m", "share_of_atoms": 0.5, "formation_energy_eV_per_atom": -1.163, "structure_is_by_analogy": true}], "energy_above_that_mixture_meV_per_atom": -54}, "notes_on_the_results": {"notes": ["Through its 3 H and 6 Br, Cm shares faces with 6 Cm.", "The strongest bonds, judged by their lengths, form layers, and the shortest contact between those is Br–Br at 3.85 Å.", "The formation energy is relative to antiferromagnetic distorted double hcp Cm, H₂ molecules and solid Br₂.", "Another structure of this formula, one built by analogy with a form of PuHBr₂, in space group R3m, is level with the crystal, and has nearly the same volume.", "The relaxed crystal is itself among the listed phases, one built by analogy with a form of LaHBr₂."]}, "run_times": {"relaxation_and_ground_state": ["r²SCAN+rVV10 single point, 7 runs (spin-polarised): from 23 s (8 atoms, 72 k-points, light settings) to 59 s (16 atoms, 36 k-points, light settings) on 4 vCPUs (Intel Xeon), summing to 4.2 min.", "r²SCAN+rVV10 single point, 3 runs (spin-polarised, light settings): from 12 s (16 atoms, 36 k-points) to 45 s (32 atoms, 24 k-points) on 16 vCPUs, summing to 81 s.", "r²SCAN+rVV10 relaxation (8 atoms, 72 k-points, spin-polarised, 11 steps): 4.6 min on 4 vCPUs (Intel Xeon).", "r²SCAN+rVV10 relaxation, 2 runs (spin-polarised): 29 s (8 atoms, 300 k-points, 2 steps) and 86 s (16 atoms, 150 k-points, 4 steps) on 16 vCPUs (Intel Xeon).", "r²SCAN+rVV10 single point with band energies, 3 runs (16 atoms, spin-polarised): from 20 s (16 k-points, bands at 13 k-points) to 56 s (150 k-points, bands at 77 k-points) on 16 vCPUs (Intel Xeon), summing to 1.8 min.", "r²SCAN+rVV10+SOC single point with band energies, 2 runs (16 atoms, 16 k-points): 2.7 min (bands at 13 k-points) and 14 min (with a search for the band edges over many further k-points) on 16 vCPUs (Intel Xeon).", "Together these used 6.5 vCPU-hours."]}}